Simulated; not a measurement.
{"material": "SrSi on 6H-SiC(0001)", "family": "contacts to silicon carbide", "design": {"semiconductor": "6H-SiC", "face": "(0001)", "contact": "SrSi"}, "name": "SrSi on 6H-SiC(0001)", "semiconductor": "6H-SiC", "semiconductor_face": "(0001)", "contact": "SrSi", "contact_structure": "relaxed from COD 1538529", "contact_space_group": "Cmcm", "spin": "none, so any magnetic order is left out", "terminating_element": null, "segregated_element": null, "method": "Periodic cells of alternating semiconductor and contact, each with two interfaces and its own orientation of the contact, which takes the strain. The learned potential PET-MAD chose each cell's endings and arrangement. Our DFT code then relaxed all but the semiconductor's middle in r²SCAN (PAW, 480 eV). A barrier joins r²SCAN's Fermi level to the bulk's HSE06 band edges through the electrostatic potential in that middle, with spin–orbit coupling in the valence edge. It is the named face's, and the interface energy is the mean of that face's and the opposite one's. The interface energy is against the bulk semiconductor and the strained contact, whose strain energy is the learned potential's, at the chemical potentials given, which are in the middle of any range that is left free, and against the pure element for any added atoms. That with no reservoir has each cell at the potentials that favour it least, of those that the two crystals allow. A relaxation has settled once its forces are under 0.12 eV/Å and the next step promises under 0.03 eV, or once they are under 0.35 eV/Å and two steps have gained under 0.03 eV.", "check_against_measurements": {"summary": "This method failed its comparison with measurements on such contacts. Against 8 published barriers of cleanly laid or reacted contacts on bare 6H-SiC, it was 0.39 eV off (root mean square), and 0.18 eV too high on average. Seven more, on oxygen-covered 3C-SiC, were 0.71 eV too low. Over all 15, the difference between two contacts was 0.51 eV off, which is worse than the 0.41 eV of predicting none, and had the right sign in only 12 of 23 pairs that differ by 0.2 eV or more. Most compounds, and interface energies, are unchecked. The calculated gaps are 0.11 to 0.14 eV under the measured ones in Hara's thesis (Kyoto University). So these values are this method's, and aren't known to be a real contact's.", "properties": {}}, "notes": ["with one cell, the barrier is that of the arrangement found, and another search could give a different one", "on this polar face the barrier is rough, as the potential's slope in the semiconductor's middle is followed in a straight line to the face", "every interface is clean and at 0 K; the search lets the outer 3 to 4 Å of each crystal mix, which for a reactive metal can take up most or all of the contact, as that may be only 11 Å thick", "the search is short and can miss the lowest arrangement, and the barriers have no image lowering or band bending", "the k-mesh is shifted to leave out the zone's centre, so states at a band's very edge aren't sampled; a negative barrier means that the Fermi level lies in the band, and its size is rough", "VASP supplied the band edges' small steps from the k-mesh to the true extrema, and the spin–orbit shift", "the search could add or remove outer atoms, so the element that meets the contact needn't be the one that usually ends this face"], "electron_barrier_eV": 0.58, "hole_barrier_eV": 2.33, "hse06_band_gap_eV": 2.91, "interface_energy_J_per_m2": 1.85, "interface_energy_with_no_reservoir_J_per_m2": 1.89, "values_are": "means over the cells", "cells_without_a_result": 0, "barrier_standard_error_eV": 0.27, "barrier_standard_error_is": "from the 0.27 eV by which such a contact's cells usually scatter", "chemical_potentials_against_the_elements_eV": {"Si": -0.36, "C": -0.36, "Sr": -0.75}, "cells": [{"contact_face": "(010)", "contact_strains_percent": [-1.4, -4.3], "area_angstrom2": 73.8, "formula": "C81Si104Sr24", "electron_barrier_eV": 0.58, "hole_barrier_eV": 2.33, "interface_energy_J_per_m2": 1.85, "rough_electron_barrier_at_the_opposite_face_eV": 1.25, "k_mesh": [4, 4, 1], "largest_force_eV_per_angstrom": 0.111, "relaxation_settled": true, "thickest_mixed_layer_angstrom": 0.0, "contact_atoms": 47, "contact_atoms_over_3.6_angstrom_from_the_semiconductors": 32, "structure_from_the_learned_potential": {"lattice_angstrom": [[9.23, 0.0, 0.0], [-4.615, 7.993, 0.0], [-3.84, -1.058, 40.424]], "species": ["Sr", "Sr", "Sr", "Sr", "Si", "Si", "Si", "C", "C", "C", "C", "C", "C", "C", "C", "C", "Si", "Si", "Si", "Si", "Si", "Si", "Si", "Si", "Si", "C", "C", "C", "C", "C", "C", "C", "C", "C", "Si", "Si", "Si", "Si", "Si", "Si", "Si", "Si", "Si", "C", "C", "C", "C", "C", "C", "C", "C", "C", "Si", "Si", "Si", "Si", "Si", "Si", "Si", "Si", "Si", "C", "C", "C", "C", "C", "C", "C", "C", "C", "Si", "Si", "Si", "Si", "Si", "Si", "Si", "Si", "Si", "C", "C", "C", "C", "C", "C", "C", "C", "C", "Si", "Si", "Si", "Si", "Si", "Si", "Si", "Si", "Si", "C", "C", "C", "C", "C", "C", "C", "C", "C", "Si", "Si", "Si", "Si", "Si", "Si", "Si", "Si", "Si", "C", "C", "C", "C", "C", "C", "C", "C", "C", "Si", "Si", "Si", "Si", "Si", "Si", "Si", "Si", "Si", "C", "C", "C", "C", "C", "C", "C", "C", "C", "Si", "Si", "Si", "Si", "Si", "Si", "Si", "Si", "Si", "C", "C", "C", "C", "C", "C", "C", "C", "C", "Si", "Si", "Si", "Si", "Si", "Si", "Si", "Si", "Si", "Si", "Si", "Si", "Si", "Sr", "Sr", "Sr", "Sr", "Sr", "Sr", "Sr", "Sr", "Si", "Si", "Si", "Si", "Si", "Si", "Si", "Si", "Sr", "Sr", "Sr", "Sr", "Sr", "Sr", "Sr", "Sr", "Si", "Si", "Si", "Si", "Si", "Si", "Si", "Si", "Sr", "Sr", "Sr", "Sr"], "cartesian_positions_angstrom": [[1.083, 4.232, -12.652], [5.057, 4.231, -12.648], [-4.33, 7.942, -12.558], [1.25, 7.94, -12.558], [-1.54, 6.39, -12.291], [3.075, 0.875, -11.957], [-1.543, 2.678, -11.576], [7.69, 0.975, -10.472], [4.641, 6.223, -10.448], [1.509, 6.225, -10.45], [1.655, 0.884, -10.412], [4.497, 0.883, -10.413], [6.243, 3.489, -10.392], [-0.09, 3.489, -10.392], [3.076, 3.594, -10.391], [-1.54, 6.183, -10.372], [3.075, 7.058, -9.881], [4.589, 4.483, -9.79], [1.56, 4.484, -9.791], [-0.007, 7.069, -9.77], [-3.074, 7.07, -9.77], [6.076, 1.749, -9.756], [0.073, 1.749, -9.757], [-1.538, 4.46, -9.699], [3.076, 1.889, -9.666], [3.075, 7.119, -7.93], [4.635, 4.44, -7.883], [1.517, 4.44, -7.883], [6.132, 1.756, -7.877], [0.02, 1.756, -7.878], [-0.008, 7.106, -7.871], [-3.071, 7.106, -7.87], [-1.539, 4.441, -7.837], [3.076, 1.794, -7.813], [3.075, 5.337, -7.274], [1.538, 7.975, -7.249], [4.613, 7.975, -7.25], [7.691, 2.65, -7.25], [3.075, 0.002, -7.228], [-0.0, 5.336, -7.226], [-3.078, 5.337, -7.226], [4.617, 2.675, -7.218], [1.534, 2.676, -7.218], [-0.004, -0.004, -5.351], [7.69, 2.657, -5.356], [6.152, 5.33, -5.338], [-1.54, 7.994, -5.337], [1.532, 2.668, -5.334], [-0.002, 5.331, -5.338], [1.539, 7.99, -5.351], [4.619, 2.668, -5.335], [3.076, 5.329, -5.367], [3.076, 7.102, -4.724], [6.154, 1.772, -4.72], [4.613, 4.445, -4.72], [-3.078, 7.106, -4.718], [-0.002, 1.772, -4.72], [-1.539, 4.438, -4.721], [-0.0, 7.106, -4.718], [3.076, 1.777, -4.717], [1.539, 4.445, -4.72], [3.077, 7.105, -2.831], [6.153, 1.776, -2.831], [4.615, 4.441, -2.831], [-3.077, 7.105, -2.831], [0.0, 1.776, -2.831], [-1.538, 4.441, -2.831], [0.0, 7.105, -2.831], [3.077, 1.776, -2.831], [1.538, 4.441, -2.831], [1.538, 6.217, -2.204], [4.615, 0.888, -2.204], [3.077, 3.553, -2.204], [4.615, 6.217, -2.204], [7.692, 0.888, -2.204], [6.153, 3.553, -2.204], [-1.538, 6.217, -2.204], [1.538, 0.888, -2.204], [0.0, 3.553, -2.204], [1.538, 6.217, -0.317], [4.615, 0.888, -0.317], [3.077, 3.553, -0.317], [4.615, 6.217, -0.317], [7.692, 0.888, -0.317], [6.153, 3.553, -0.317], [-1.538, 6.217, -0.317], [1.538, 0.888, -0.317], [0.0, 3.553, -0.317], [0.0, 0.0, 0.314], [7.692, 2.664, 0.314], [6.153, 5.329, 0.314], [-1.538, 7.993, 0.314], [1.538, 2.664, 0.314], [0.0, 5.329, 0.314], [1.538, 7.993, 0.314], [4.615, 2.664, 0.314], [3.077, 5.329, 0.314], [0.0, 0.0, 2.206], [7.692, 2.664, 2.206], [6.153, 5.329, 2.206], [-1.538, 7.993, 2.206], [1.538, 2.664, 2.206], [0.0, 5.329, 2.206], [1.538, 7.993, 2.206], [4.615, 2.664, 2.206], [3.077, 5.329, 2.206], [1.538, 6.217, 2.831], [4.615, 0.888, 2.831], [3.077, 3.553, 2.831], [4.615, 6.217, 2.831], [7.692, 0.888, 2.831], [6.153, 3.553, 2.831], [-1.538, 6.217, 2.831], [1.538, 0.888, 2.831], [0.0, 3.553, 2.831], [1.538, 6.225, 4.728], [4.618, 0.881, 4.72], [3.074, 3.555, 4.727], [4.619, 6.218, 4.73], [7.688, 0.882, 4.72], [6.154, 3.557, 4.724], [-1.543, 6.219, 4.73], [1.538, 0.89, 4.718], [0.003, 3.554, 4.727], [3.084, 7.101, 5.356], [6.153, 1.778, 5.332], [4.611, 4.442, 5.348], [-3.077, 7.118, 5.355], [-0.008, 1.768, 5.331], [-1.534, 4.442, 5.347], [-0.008, 7.101, 5.356], [3.084, 1.768, 5.33], [1.538, 4.457, 5.345], [3.092, 1.762, 7.218], [-0.015, 1.762, 7.219], [6.154, 1.778, 7.218], [-0.013, 7.094, 7.27], [3.089, 7.095, 7.27], [-3.077, 7.134, 7.265], [1.539, 4.468, 7.249], [-1.535, 4.44, 7.25], [4.611, 4.44, 7.25], [1.539, 2.665, 7.742], [1.538, 7.997, 7.826], [-3.077, 5.35, 7.833], [4.621, 2.654, 7.846], [7.687, 2.656, 7.847], [-0.004, 0.005, 7.911], [3.081, 0.005, 7.91], [3.087, 5.323, 7.906], [-0.01, 5.322, 7.906], [1.537, 2.674, 9.563], [1.536, 8.003, 9.677], [-3.078, 5.377, 9.685], [4.617, 2.645, 9.764], [7.688, 2.647, 9.764], [-0.016, 0.011, 9.904], [3.088, 0.011, 9.904], [3.1, 5.301, 9.914], [-0.027, 5.3, 9.913], [0.068, 1.844, 10.322], [3.007, 1.844, 10.323], [0.086, 7.119, 10.451], [2.986, 7.12, 10.453], [6.153, 1.746, 10.441], [1.536, 4.355, 10.41], [4.735, 4.403, 10.382], [-1.66, 4.405, 10.385], [-3.078, 7.078, 10.524], [1.53, 2.73, 12.287], [1.529, 7.183, 12.503], [6.149, 4.08, 12.406], [-3.083, 6.692, 12.87], [3.493, 5.044, 13.289], [-0.437, 5.042, 13.305], [8.437, 0.965, 13.317], [3.848, 0.964, 13.317], [1.532, 2.992, 15.992], [6.146, 3.1, 15.903], [1.533, 7.054, 15.974], [-3.085, 7.002, 15.953], [-0.759, 5.028, 16.848], [3.817, 5.027, 16.847], [3.85, 1.049, 16.841], [8.438, 1.051, 16.842], [-0.778, 3.038, 18.292], [3.839, 3.036, 18.291], [-0.765, 7.035, 18.29], [3.825, 7.037, 18.289], [6.142, 5.038, 19.175], [1.531, 5.034, 19.188], [1.529, 1.03, 19.181], [6.144, 1.049, 19.18], [-0.776, 3.018, 21.75], [3.84, 3.035, 21.771], [-0.774, 7.04, 21.748], [3.838, 7.028, 21.771], [6.133, 5.032, 22.63], [1.543, 5.031, 22.635], [1.531, 1.034, 22.65], [6.144, 1.033, 22.652], [6.152, 3.02, 24.084], [1.527, 3.02, 24.086], [-3.081, 7.038, 24.084], [1.53, 7.037, 24.088], [3.841, 5.055, 25.088], [-0.778, 5.027, 24.812], [8.454, 0.968, 25.053], [3.839, 1.08, 25.018]]}, "structure_relaxed_in_r2scan": {"lattice_angstrom": [[9.23, 0.0, 0.0], [-4.615, 7.993, 0.0], [-3.855, -1.072, 40.468]], "species": ["Sr", "Sr", "Sr", "Sr", "Si", "Si", "Si", "C", "C", "C", "C", "C", "C", "C", "C", "C", "Si", "Si", "Si", "Si", "Si", "Si", "Si", "Si", "Si", "C", "C", "C", "C", "C", "C", "C", "C", "C", "Si", "Si", "Si", "Si", "Si", "Si", "Si", "Si", "Si", "C", "C", "C", "C", "C", "C", "C", "C", "C", "Si", "Si", "Si", "Si", "Si", "Si", "Si", "Si", "Si", "C", "C", "C", "C", "C", "C", "C", "C", "C", "Si", "Si", "Si", "Si", "Si", "Si", "Si", "Si", "Si", "C", "C", "C", "C", "C", "C", "C", "C", "C", "Si", "Si", "Si", "Si", "Si", "Si", "Si", "Si", "Si", "C", "C", "C", "C", "C", "C", "C", "C", "C", "Si", "Si", "Si", "Si", "Si", "Si", "Si", "Si", "Si", "C", "C", "C", "C", "C", "C", "C", "C", "C", "Si", "Si", "Si", "Si", "Si", "Si", "Si", "Si", "Si", "C", "C", "C", "C", "C", "C", "C", "C", "C", "Si", "Si", "Si", "Si", "Si", "Si", "Si", "Si", "Si", "C", "C", "C", "C", "C", "C", "C", "C", "C", "Si", "Si", "Si", "Si", "Si", "Si", "Si", "Si", "Si", "Si", "Si", "Si", "Si", "Sr", "Sr", "Sr", "Sr", "Sr", "Sr", "Sr", "Sr", "Si", "Si", "Si", "Si", "Si", "Si", "Si", "Si", "Sr", "Sr", "Sr", "Sr", "Sr", "Sr", "Sr", "Sr", "Si", "Si", "Si", "Si", "Si", "Si", "Si", "Si", "Sr", "Sr", "Sr", "Sr"], "cartesian_positions_angstrom": [[1.142, 4.292, -12.658], [5.024, 4.286, -12.668], [-4.366, 7.927, -12.541], [1.287, 7.932, -12.546], [-1.536, 6.388, -12.294], [3.076, 0.842, -11.935], [-1.54, 2.691, -11.571], [7.691, 0.973, -10.473], [4.646, 6.227, -10.439], [1.509, 6.226, -10.439], [1.649, 0.885, -10.409], [4.505, 0.885, -10.409], [6.242, 3.489, -10.407], [-0.088, 3.488, -10.408], [3.076, 3.597, -10.392], [-1.538, 6.175, -10.352], [3.077, 7.056, -9.88], [4.585, 4.486, -9.794], [1.568, 4.485, -9.792], [-0.01, 7.065, -9.765], [-3.067, 7.065, -9.764], [6.088, 1.75, -9.753], [0.065, 1.749, -9.753], [-1.539, 4.454, -9.692], [3.077, 1.89, -9.675], [3.076, 7.121, -7.925], [4.641, 4.438, -7.885], [1.511, 4.438, -7.884], [6.132, 1.756, -7.873], [0.021, 1.756, -7.873], [-0.008, 7.107, -7.862], [-3.069, 7.108, -7.862], [-1.538, 4.438, -7.831], [3.076, 1.793, -7.817], [3.076, 5.335, -7.285], [1.538, 7.976, -7.25], [4.614, 7.976, -7.25], [7.691, 2.648, -7.252], [3.076, 0.003, -7.231], [-0.002, 5.336, -7.228], [-3.076, 5.336, -7.229], [4.617, 2.675, -7.224], [1.535, 2.674, -7.223], [-0.003, -0.004, -5.348], [7.691, 2.656, -5.352], [6.152, 5.331, -5.336], [-1.539, 7.996, -5.335], [1.532, 2.668, -5.334], [-0.001, 5.331, -5.336], [1.54, 7.99, -5.348], [4.62, 2.668, -5.334], [3.076, 5.33, -5.369], [3.076, 7.103, -4.727], [6.154, 1.771, -4.722], [4.614, 4.445, -4.724], [-3.077, 7.107, -4.72], [-0.002, 1.771, -4.722], [-1.539, 4.438, -4.724], [-0.0, 7.107, -4.72], [3.076, 1.778, -4.72], [1.539, 4.445, -4.723], [3.077, 7.105, -2.831], [6.153, 1.776, -2.831], [4.615, 4.441, -2.831], [-3.077, 7.105, -2.831], [0.0, 1.776, -2.831], [-1.538, 4.441, -2.831], [0.0, 7.105, -2.831], [3.077, 1.776, -2.831], [1.538, 4.441, -2.831], [1.538, 6.217, -2.204], [4.615, 0.888, -2.204], [3.077, 3.553, -2.204], [4.615, 6.217, -2.204], [7.692, 0.888, -2.204], [6.153, 3.553, -2.204], [-1.538, 6.217, -2.204], [1.538, 0.888, -2.204], [0.0, 3.553, -2.204], [1.538, 6.217, -0.317], [4.615, 0.888, -0.317], [3.077, 3.553, -0.317], [4.615, 6.217, -0.317], [7.692, 0.888, -0.317], [6.153, 3.553, -0.317], [-1.538, 6.217, -0.317], [1.538, 0.888, -0.317], [0.0, 3.553, -0.317], [0.0, 0.0, 0.314], [7.692, 2.664, 0.314], [6.153, 5.329, 0.314], [-1.538, 7.993, 0.314], [1.538, 2.664, 0.314], [0.0, 5.329, 0.314], [1.538, 7.993, 0.314], [4.615, 2.664, 0.314], [3.077, 5.329, 0.314], [0.0, 0.0, 2.206], [7.692, 2.664, 2.206], [6.153, 5.329, 2.206], [-1.538, 7.993, 2.206], [1.538, 2.664, 2.206], [0.0, 5.329, 2.206], [1.538, 7.993, 2.206], [4.615, 2.664, 2.206], [3.077, 5.329, 2.206], [1.538, 6.217, 2.831], [4.615, 0.888, 2.831], [3.077, 3.553, 2.831], [4.615, 6.217, 2.831], [7.692, 0.888, 2.831], [6.153, 3.553, 2.831], [-1.538, 6.217, 2.831], [1.538, 0.888, 2.831], [0.0, 3.553, 2.831], [1.538, 6.225, 4.727], [4.62, 0.881, 4.716], [3.072, 3.554, 4.724], [4.617, 6.222, 4.728], [7.687, 0.881, 4.716], [6.153, 3.558, 4.722], [-1.541, 6.223, 4.728], [1.538, 0.885, 4.711], [0.003, 3.553, 4.724], [3.081, 7.102, 5.363], [6.153, 1.779, 5.334], [4.61, 4.445, 5.348], [-3.077, 7.116, 5.362], [-0.006, 1.764, 5.327], [-1.534, 4.446, 5.348], [-0.006, 7.103, 5.363], [3.082, 1.764, 5.327], [1.537, 4.458, 5.349], [3.082, 1.753, 7.202], [-0.008, 1.753, 7.202], [6.153, 1.778, 7.212], [-0.007, 7.094, 7.275], [3.081, 7.095, 7.276], [-3.077, 7.121, 7.27], [1.537, 4.463, 7.245], [-1.537, 4.443, 7.239], [4.61, 4.441, 7.241], [1.536, 2.662, 7.747], [1.536, 8.006, 7.859], [-3.079, 5.338, 7.859], [4.605, 2.652, 7.834], [7.699, 2.655, 7.834], [-0.007, -0.001, 7.923], [3.081, -0.001, 7.923], [3.086, 5.317, 7.921], [-0.012, 5.317, 7.92], [1.535, 2.676, 9.558], [1.537, 8.027, 9.722], [-3.079, 5.348, 9.716], [4.593, 2.641, 9.714], [7.708, 2.643, 9.713], [-0.012, -0.002, 9.9], [3.082, -0.003, 9.899], [3.095, 5.302, 9.9], [-0.024, 5.305, 9.898], [0.071, 1.84, 10.33], [2.999, 1.838, 10.329], [0.083, 7.117, 10.483], [2.989, 7.114, 10.483], [6.152, 1.82, 10.431], [1.535, 4.352, 10.442], [4.718, 4.373, 10.401], [-1.644, 4.375, 10.399], [-3.079, 7.059, 10.555], [1.549, 2.701, 12.28], [1.529, 7.092, 12.529], [6.146, 3.492, 12.365], [-3.074, 6.864, 12.905], [3.621, 5.034, 13.314], [-0.543, 5.018, 13.315], [8.395, 1.02, 13.3], [3.904, 1.019, 13.32], [1.54, 2.991, 15.916], [6.152, 3.108, 15.859], [1.539, 7.046, 15.946], [-3.079, 7.022, 15.915], [-0.749, 5.028, 16.828], [3.822, 5.03, 16.828], [3.862, 1.053, 16.813], [8.451, 1.054, 16.807], [-0.776, 3.039, 18.241], [3.845, 3.038, 18.243], [-0.757, 7.039, 18.254], [3.83, 7.039, 18.255], [6.151, 5.044, 19.15], [1.538, 5.03, 19.166], [1.535, 1.034, 19.153], [6.153, 1.055, 19.158], [-0.774, 3.035, 21.694], [3.843, 3.047, 21.711], [-0.773, 7.039, 21.687], [3.838, 7.032, 21.712], [6.128, 5.035, 22.612], [1.554, 5.03, 22.616], [1.535, 1.048, 22.596], [6.148, 1.05, 22.593], [6.147, 3.008, 24.042], [1.533, 3.009, 24.045], [-3.074, 7.066, 24.019], [1.526, 7.069, 24.019], [3.84, 5.066, 25.092], [-0.775, 5.042, 24.78], [8.454, 0.983, 25.032], [3.843, 1.068, 25.01]]}}], "run_times": ["structure search with the learned potential PET-MAD (209 atoms): 1,247 s on 16 vCPUs (AMD EPYC).", "r²SCAN relaxation in our DFT code (209 atoms): 802 s on 16 vCPUs (Intel Xeon).", "r²SCAN single point in our DFT code (209 atoms): 4,006 s on 16 vCPUs (Intel Xeon)."]}